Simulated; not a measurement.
{"formula": "Rb2NaZn2H5C4O14", "space_group": "P2_1/c", "property": "band gap", "method": {"name": "HSE06, without phonons or spin–orbit coupling, but for the values that name the coupling", "program": "dft"}, "structure": {"cell": {"a": 5.177, "b": 11.101, "c": 11.611, "beta": 114.47}, "sites": [["Rb", "4e", 0.044, 0.1646, 0.574], ["Na", "2a", 0, 0, 0], ["Zn", "4e", 0.3309, 0.6052, 0.2957], ["H", "2d", 0.5, 0, 0.5], ["H", "4e", 0.0588, 0.6953, 0.6832], ["H", "4e", 0.3792, 0.6664, 0.7262], ["C", "4e", 0.2879, 0.0739, 0.3182], ["C", "4e", 0.4298, 0.1235, 0.9345], ["O", "4e", 0.0583, 0.0648, 0.3336], ["O", "4e", 0.2093, 0.1622, 0.9444], ["O", "4e", 0.2498, 0.7121, 0.7535], ["O", "4e", 0.2924, 0.1138, 0.2157], ["O", "4e", 0.3302, 0.6177, 0.4667], ["O", "4e", 0.4222, 0.0874, 0.8273], ["O", "4e", 0.4729, 0.5418, 0.0905]], "relaxed_in": "r²SCAN+rVV10", "starting_structure": "a measured one from the Crystallography Open Database"}, "values": {"band_gap_eV": 6.33, "gap_type": "direct", "valence_top_at": "Γ", "conduction_bottom_at": "Γ", "least_direct_gap_eV": 6.33, "band_gap_with_spin_orbit_eV": 6.33}, "ground_state": {"method": "r²SCAN+rVV10", "program": "dft", "energy_above_hull_meV_per_atom": 0, "band_gap_eV": 4.93, "magnetic_order": "none"}, "notes_on_the_results": {"notes": ["Spin–orbit coupling doesn't change the gap in r²SCAN on this structure, and so is taken not to change HSE06's."], "on_the_method": {"known_error": "In our tests on 19 crystals other than halides to which it gave over 6 eV, HSE06 missed the measured gap, mostly an edge of absorption, by 0.65 eV on average, and was usually too narrow."}}, "run_times": {"this_property": ["HSE06 single point with band energies (56 atoms, 8 k-points, bands at 4 k-points): 44 s on 16 vCPUs (AMD EPYC).", "r²SCAN single point, 2 runs (56 atoms): 10 s (20 k-points) and 20 s (72 k-points) on 16 vCPUs (AMD EPYC).", "r²SCAN single point with band energies, 2 runs (56 atoms, 20 k-points): 6 s (bands at 5 k-points) and 31 s (bands at 68 k-points) on 16 vCPUs (AMD EPYC).", "r²SCAN+SOC single point with band energies (56 atoms, 20 k-points, with a search for the band edges over many further k-points): 43 s on 16 vCPUs (AMD EPYC).", "Together these used 41 vCPU-minutes.", "Of these, the runs added for a study of the band edges with spin–orbit coupling (methods run: r²SCAN, r²SCAN+SOC) used 29 vCPU-minutes.", "A calculation may also rest on runs that weren't added for it."]}}